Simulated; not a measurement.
{"formula": "NaScPaSe4", "space_group": "Imma", "property": "relaxed structure and formation energy", "method": {"name": "r²SCAN+rVV10", "program": "dft", "known_error": "On compounds of Pa to Cm in our tests, with or without rVV10, it missed over 50 measured formation enthalpies by 0.07 to 0.08 eV per atom and 147 volumes by 2.2% on average. Its competing phases and elements may have used any of our builds. Put on one zero, their energies agreed within 0.13 meV per atom in nine of ten, but about one magnetic run in fifty ended in another state."}, "notes": ["A learned potential took the relaxation's first steps, and DFT finished it. No distortion of lower symmetry was looked for, except any that an order of spins or orbitals brings, so the crystal may be unstable against one.", "The values with spin–orbit coupling rest on a further run, with no atom moved and the spins started along c. All the others leave it out. With Pa to Cm we haven't tested the coupling's effect on the formation energy against measurement, and it can differ much between functionals and between programs.", "The hull is built from a list of measured and predicted phases of these elements, in the same method. Most of those were relaxed by a learned potential and then loosely by DFT, which in a few left the potential's cell as it was.", "In our tests the cohesive energies of 22 transition metals missed by 0.4 eV per atom on average, and a compound carries its elements' errors in proportion.", "In our tests the cohesive energies of Th to Cm missed by up to 1 eV per atom.", "A label such as Se1 counts that element's sites, in the structure's order.", "The formation energy is relative to bcc Na, hcp Sc (ferromagnetic in r²SCAN+rVV10, unlike the real metal; the moments lower that metal by about 40 meV per Sc atom), tetragonal Pa and trigonal Se.", "Our list of phases has no other structure of this formula, so none was compared.", "Few compounds of Pa have been made, so a missing competing phase is likelier than usual.", "A partly filled 5f shell has several states in r²SCAN, and a calculation can end in one that is up to 0.1 eV per atom above the lowest, with another gap and another ranking of the magnetic orders.", "The moments on protactinium are the spins alone, without the orbital moment, which opposes the spin and is usually as large or larger. The real moments on protactinium, and their order, may be quite different, or they may vanish.", "Protactinium has no stable isotope, so this crystal is radioactive.", "Its gap is called direct or indirect in the zone of the magnetic cell, which is twice as large as the crystal's primitive cell and folds its bands. r²SCAN puts the filled 5f levels of protactinium too high and the empty ones too low, so the real gap may be much wider than r²SCAN's.", "Its band edges weren't searched for again with spin–orbit coupling, so its gap with that may be too wide. Its two gaps alone don't show whether spin–orbit coupling has inverted the bands.", "With spin–orbit coupling a gap in r²SCAN+rVV10 is usually too narrow, unless the bands are inverted, so it needn't be nearer the real one than the gap without.", "r²SCAN+rVV10 can choose the wrong magnetic order, or give one to a crystal that really has none."], "values": {"formation_energy_eV_per_atom": -1.683, "energy_above_hull_meV_per_atom": 74, "cohesive_energy_eV_per_atom": 4.97, "band_gap_eV": 0.47, "gap_is_direct": true, "least_direct_gap_eV": 0.47, "density_g_per_cm3": 5.13, "volume_Å3_per_atom": 28.44, "magnetic_order": "antiferromagnetic", "kind_of_order_is_decided_in_this_method": true, "net_moment_μB_per_formula_unit": 0.0, "formation_energy_with_spin_orbit_eV_per_atom": -1.681, "band_gap_with_spin_orbit_eV": 0.31, "dimensions_of_bonding": 3, "is_polar": false, "nearest_neighbours_Å": {"Sc–Se": 2.72, "Na–Se": 2.78, "Pa–Se": 2.85}, "neighbours": {"Na": "4 Se (2 at 2.78 and 2 at 2.79 Å) [NaSe₄ tetrahedron, angles 98 to 129°]", "Sc": "6 Se (4 at 2.72 and 2 at 2.74 Å) [ScSe₆ octahedron, angles 85 to 95°]", "Pa": "6 Se (2 at 2.85 and 4 at 2.88 Å) [PaSe₆ octahedron, angles 82 to 98°]", "Se1": "2 Sc at 2.72 Å, 1 Na at 2.78 Å and 1 Pa at 2.85 Å", "Se2": "1 Sc at 2.74 Å, 1 Na at 2.79 Å and 2 Pa at 2.88 Å"}, "shortest_distances_of_other_pairs_Å": {"Sc–Sc": 4.0}, "lowest_mixture_of_other_formulas": [{"formula": "NaScSe2", "space_group": "R-3m", "share_of_atoms": 0.571, "formation_energy_eV_per_atom": -1.847, "structure_is_by_analogy": true}, {"formula": "PaSe2", "space_group": "Pnma", "share_of_atoms": 0.429, "formation_energy_eV_per_atom": -1.637, "structure_is_by_analogy": true}], "energy_above_that_mixture_meV_per_atom": 74}, "structure": {"cell": {"a": 7.999, "b": 8.688, "c": 11.458}, "sites": [["Na", "4e", 0, 0.25, 0.6483], ["Sc", "4c", 0.25, 0.25, 0.25], ["Pa", "4a", 0, 0, 0], ["Se", "8h", 0, 0.0383, 0.2471], ["Se", "8i", 0.2355, 0.25, 0.0111]], "relaxed_in": "r²SCAN+rVV10", "before_relaxation": {"source": "a calculated one from the Alexandria database", "space_group": "Imma", "cell": {"a": 8.128, "b": 8.676, "c": 11.546}, "sites": [["Na", "4e", 0, 0.25, 0.6442], ["Sc", "4c", 0.25, 0.25, 0.25], ["Pa", "4a", 0, 0, 0], ["Se", "8h", 0, 0.0376, 0.2445], ["Se", "8i", 0.2307, 0.25, 0.0113]]}}, "notes_on_the_results": {"notes": ["Through its 4 Se, Na shares corners with 6 Sc and 6 Pa. Through its 6 Se, Sc shares edges with 2 Sc and 4 Pa, and corners with 6 Na. Through its 6 Se, Pa shares edges with 4 Sc and 2 Pa, and corners with 6 Na."]}, "run_times": {"relaxation_and_ground_state": ["The learned potential PET-MAD, first guess at the structure, which DFT may not use (14 atoms): 12 s on 4 vCPUs (AMD EPYC).", "r²SCAN+rVV10 single point, 3 runs (14 atoms): from 17 s (48 k-points, light settings) to 55 s (3×3×3 k-mesh, spin-polarised) on 4 vCPUs, summing to 1.8 min.", "r²SCAN+rVV10 single point, 9 runs (spin-polarised): from 13 s (14 atoms, 4×4×4 k-mesh, light settings) to 56 s (28 atoms, 64 k-points) on 16 vCPUs (Intel Xeon), summing to 4.7 min.", "r²SCAN+rVV10 relaxation (14 atoms, 48 k-points, spin-polarised, 6 steps): 41 s on 16 vCPUs (Intel Xeon).", "r²SCAN+rVV10 single point (14 atoms, 48 k-points, spin-polarised, light settings): 27 s on 16 vCPUs (Intel Xeon).", "r²SCAN+rVV10 single point with band energies, 3 runs (28 atoms, spin-polarised): from 38 s (24 k-points, bands at 13 k-points) to 2.4 min (64 k-points, bands at 52 k-points) on 16 vCPUs, summing to 3.7 min.", "r²SCAN+rVV10+SOC single point with band energies (28 atoms, 24 k-points, bands at 13 k-points): 2.0 min on 16 vCPUs (Intel Xeon).", "Together these used 3.2 vCPU-hours."]}}